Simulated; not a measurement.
{"formula": "Cs4Np3Si4O17", "space_group": "C2/m", "property": "effective masses", "method": {"name": "r²SCAN without spin–orbit coupling or phonons, as the bare bands' conductivity masses, averaged over each edge's carriers at 300 K", "program": "The DFT code and BoltzTraP2 26.3.1"}, "notes": ["A carrier's mass is the harmonic mean over directions.", "The distance to the next band is the least at one k-point, among the states within 0.1 eV of the edge.", "The masses are averaged over magnetic domains.", "The moments are held in their order, which a real crystal may have lost at 300 K. Another order, even of nearly the same energy, can halve or double a heavy mass.", "Values are capped at 50 mₑ. A heavier mass is only rough, and the interpolation's noise can make it far too light.", "In reality an actinide's 5f bands are much changed by spin–orbit coupling and by correlation, which are left out, so the figures for any edge that is made of them are only a rough guide.", "The remaining notes are on the crystal's structure and ground state.", "A partly filled 5f shell has several states in r²SCAN, and a calculation can end in one that is up to 0.1 eV per atom above the lowest, with another gap and another ranking of the magnetic orders.", "The ground state's moments on neptunium are the spins alone, without the orbital moments that spin–orbit coupling brings. The real moments on neptunium, and their order, may be quite different, or they may vanish.", "r²SCAN puts the filled 5f levels of neptunium too high and the empty ones too low, so the real gap may be much wider than r²SCAN's, as it was by 1.5 to 2 eV in our tests of three dioxides.", "r²SCAN can choose the wrong magnetic order, or give one to a crystal that really has none."], "caution": "Some of these results are doubtful; see the notes after them.", "values": {"electron_mass_mₑ": 6.2, "electron_masses_by_direction_mₑ": {"along c": 2.2, "normal to the bc plane": 43, "along b": "over 50"}, "electron_density_of_states_mass_mₑ": 6.3, "effective_density_of_conduction_states_at_300_K_per_cm3": 4e+20, "distance_to_the_next_conduction_band_of_its_spin_eV": 0.78, "hole_mass_mₑ": 27, "hole_masses_by_direction_mₑ": {"at 9° from c": 13, "at 9° from the normal to the bc plane": 45, "along b": "over 50"}, "hole_density_of_states_mass_mₑ": 9.5, "effective_density_of_valence_states_at_300_K_per_cm3": 7.4e+20, "distance_to_the_next_valence_band_of_its_spin_eV": 0.04}, "structure": {"cell": {"a": 11.536, "b": 7.569, "c": 11.842, "beta": 106.7}, "sites": [["Cs", "4i", 0.3192, 0, 0.4816], ["Cs", "4i", 0.3511, 0, 0.0777], ["Np", "2a", 0, 0, 0], ["Np", "4i", 0.049, 0, 0.6854], ["Si", "8j", 0.1608, 0.2942, 0.2339], ["O", "2c", 0, 0, 0.5], ["O", "4i", 0.09, 0, 0.8778], ["O", "4i", 0.3868, 0, 0.7845], ["O", "8j", 0.0921, 0.2014, 0.3209], ["O", "8j", 0.1253, 0.2026, 0.1049], ["O", "8j", 0.1938, 0.2026, 0.7029]], "relaxed_in": "r²SCAN", "starting_structure": "a guess, made by putting other elements into another crystal's structure, and relaxing or resizing it with learned potentials"}, "ground_state": {"method": "r²SCAN", "program": "dft", "energy_above_hull_meV_per_atom": 14, "magnetic_order": "antiferromagnetic"}, "notes_on_the_results": {"notes": ["Electrons: 2.22 mₑ along c, 42.6 normal to the bc plane and 90 along b, with a harmonic mean of 6.18. Their density-of-states mass, with all bands and valleys, is 6.34 mₑ. At the edge's own wavevector, the next band of its spin lies 1.01 eV higher. Among the states within 0.1 eV of the edge, that vertical distance falls to about 0.78 eV.", "Holes: 13.2 mₑ at 9° from c, 44.9 at 9° from the normal to the bc plane and 90 along b, with a harmonic mean of 27.5. Their density-of-states mass, with all bands and valleys, is 9.51 mₑ. At the edge's own wavevector, the next band of its spin lies 0.08 eV lower. Among the states within 0.1 eV of the edge, that vertical distance falls to about 0.04 eV.", "HSE06 puts a band edge in another valley, so the masses may differ from these.", "The gap of these bands, 0.30 eV, is well under HSE06's, 0.91, so their edges may be other states than the real ones, or have other shapes.", "The magnetic cell is twice as large as the crystal's primitive cell. That folds the bands, so the next band can be the same one, brought from another wavevector.", "The remaining notes are on the crystal's structure and ground state.", "In its magnetic order, a distortion strains the crystal by up to 0.3% and shifts atoms by up to 0.04 Å, which is averaged out in the structure that is given.", "The ground state's band edges weren't searched for again with spin–orbit coupling, so its gap with that may be too wide."], "on_the_method": {"known_error": "We have no test on magnets or on bands as narrow as its electrons' and holes', whose masses depend strongly on the functional, and whose real carriers often hop as small polarons."}}, "run_times": {"this_property": ["r²SCAN single point with band energies, 6 runs (56 atoms, 50 k-points, spin-polarised): from 4.1 min (bands at 2 k-points) to 11 min (bands at 160 k-points) on 32 vCPUs, summing to 47 min.", "r²SCAN single point with band energies, 2 runs (56 atoms, 50 k-points, spin-polarised): 9.0 min (bands at 160 k-points) and 9.3 min (bands at 250 k-points) on 16 vCPUs (AMD EPYC).", "BoltzTraP2, band interpolation and Boltzmann transport (56 atoms, 16 bands, 373 irreducible k-points): 4 s on 4 vCPUs (AMD EPYC).", "Together these used 30 vCPU-hours."]}}